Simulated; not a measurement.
{"formula": "Zr5Sn3", "space_group": "P6_3/mcm", "property": "relaxed structure and ground state", "method": {"name": "PBEsol", "program": "VASP 6.6.1", "in_general": "The crystal is relaxed with density functional theory in VASP, a plane-wave PAW code, using PBEsol, a GGA functional, with spin. DFT starts from a learned potential's guess (PET-MAD or PET-OMat) where that lies near the starting structure, and from the starting structure too where the guess goes far. A few collinear magnetic orders are tried wherever a moment survives, and the relaxation keeps the starting symmetry unless such an order lowers it. All this is at 0 K, for perfectly ordered crystals, without zero-point energy, spin–orbit coupling, a Hubbard U or long-range dispersion forces. VASP gives the energies, forces and stresses, and our own optimiser moves the atoms and the cell, with the stress corrected for the finite cutoff."}, "structure": {"cell": {"a": 8.438, "c": 5.731}, "sites": [["Zr", "4d", "1/3", "2/3", 0], ["Zr", "6g", 0.2478, 0, 0.25], ["Sn", "6g", 0.6082, 0, 0.25]], "relaxed_in": "PBEsol", "starting_structure": "a calculated one from the Materials Project", "before_relaxation": {"space_group": "P6_3/mcm", "cell": {"a": 8.524, "c": 5.798}, "sites": [["Zr", "4d", "1/3", "2/3", 0], ["Zr", "6g", 0.2493, 0, 0.25], ["Sn", "6g", 0.6092, 0, 0.25]]}}, "values": {"volume_Å3_per_atom": 22.09, "density_g_per_cm3": 7.63, "formation_energy_eV_per_atom": -0.635, "band_gap_eV": 0.0, "magnetic_order": "none"}, "notes_on_the_results": {"notes": ["Relaxed Zr₅Sn₃: space group P6_3/mcm, 16 atoms in the primitive cell, 22.09 Å³ per atom, 7.63 g/cm³", "Neighbours: Zr1 has 8 Zr (2 at 2.87 and 6 at 3.54 Å) and 6 Sn at 2.97 Å. Zr2 has 5 Sn (2 at 2.90, 1 at 3.04 and 2 at 3.11 Å) and 10 Zr (4 at 3.54, 4 at 3.55 and 2 at 3.62 Å). Sn has 9 Zr at 2.90 to 3.11 Å and 2 Sn at 3.40 Å.", "Formation energy: −0.635 eV per atom, from hcp Zr (space group P6_3/mmc) and white Sn (space group I4_1/amd; PBEsol puts this form 30 meV per atom lower than grey Sn).", "Magnetism: no moments. No lower state came from starting with parallel spins.", "Band gap (PBEsol): none, so it is a metal. The density of states at the Fermi level, averaged over about 0.1 eV, is 0.51 per eV per atom."]}, "run_times": {"this_calculation": ["VASP, PBEsol single point, 4 runs (16 atoms): from 75 s (96 k-points, light settings) to 2.6 min (175 k-points) on 32 vCPUs, summing to 6.7 min.", "The learned potential PET-OMat, finite-difference Hessian to precondition DFT's relaxation (16 atoms): 13 s on 4 vCPUs (AMD EPYC).", "VASP, PBEsol relaxation (16 atoms, 80 k-points, 4 steps): 4.1 min on 32 vCPUs (AMD EPYC).", "VASP, PBEsol single point with band energies (16 atoms, 175 k-points, bands at 64 k-points): 8.5 min on 32 vCPUs (AMD EPYC).", "Together these used 10 vCPU-hours."]}}